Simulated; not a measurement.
{"formula": "Se2S", "space_group": "C2", "property": "surface energy and band edges", "of": {"face": "(1 1 -1)", "terminations": ["half a plane of Se, with Se at 1.26 Å and S at 1.55 Å beneath it as cut", "half a plane of Se, with S at 1.44 Å beneath it as cut"]}, "method": {"name": "r²SCAN+rVV10 on a slab, with HSE06 for the band edges that are marked so", "program": "dft", "known_error": "We haven't tested such a face's values against measurement."}, "notes": ["Layers, chains or molecules can stay where the learned potential left them, with forces under the limit, so the outer atoms' moves are unsure.", "The cut leaves half of one plane on each side, and a face that ends in a whole plane can have very different values.", "The cut breaks 1.9 Se–S (2.24 Å) and 1.9 Se–Se (2.39 Å) bonds per nm², for the two new faces together.", "The slab's two sides differ, so its energy and stress are their means, and any pair of numbers is in the order of the terminations.", "The slab is bare and stoichiometric. A learned potential (PET-OMat) chose its cut and starting positions, from which r²SCAN+rVV10 relaxed it, with its middle held. A reconstruction may have been missed.", "The remaining notes are on the crystal's structure and ground state.", "The gap in r²SCAN+rVV10 is typically 20 to 30% too narrow, by our tests."], "caution": "Some of these results are doubtful; see the notes after them.", "structure": {"cell": {"a": 7.288, "b": 4.448, "c": 4.824, "beta": 90.69}, "sites": [["Se", "4c", 0.1148, 0, 0.3256], ["S", "2a", 0, 0.6933, 0]], "relaxed_in": "r²SCAN+rVV10", "starting_structure": "a calculated one from the Alexandria database", "slab": {"atoms": 42, "thickness_A": 20.9, "surface_cell": {"a": 6.56, "b": 8.69, "gamma": 113.6}}}, "values": {"mean_surface_energy_J_per_m2": 0.24, "ionisation_energy_eV": null, "electron_affinity_eV": null, "mean_tensile_surface_stress_averaged_over_directions_N_per_m": 0.2, "outer_atoms_move_out_from_slab_middle_A": [{"Se": -0.04}, {"Se": -0.24}]}, "ground_state": {"method": "r²SCAN+rVV10", "program": "dft", "energy_above_hull_meV_per_atom": 35, "magnetic_order": "none"}, "notes_on_the_results": {"notes": ["Once relaxed, the slab seems to have an electric field inside, which tilts its levels from one face to the other. So its levels are unreliable, and aren't given as values.", "Relaxing forms new Se–S bonds of 2.18 Å in place of severed ones.", "It moves Se atoms by up to 1.2 Å, so the values are of a face that has rearranged, and may no longer end as it was cut."]}, "run_times": {"this_property": ["The learned potential PET-OMat, first guess at the structure, which DFT may not use (3 atoms): 10 s on 4 vCPUs (AMD EPYC).", "The learned potential PET-OMat, screening and relaxations of candidate slabs, 5 runs (at most 128 atoms): from 20 s (1 face) to 2.4 min (12 faces) on 16 vCPUs (AMD EPYC), summing to 5.2 min.", "r²SCAN+rVV10 single point, 12 runs: from 10 s (18 atoms, 25 k-points, cell with vacuum) to 89 s (42 atoms, 63 k-points, cell with vacuum) on 16 vCPUs (AMD EPYC), summing to 6.5 min.", "r²SCAN+rVV10 single point, 8 runs: from 7 s (3 atoms, 175 k-points) to 21 s (18 atoms, 25 k-points, cell with vacuum) on 4 vCPUs (AMD EPYC), summing to 88 s.", "r²SCAN+rVV10 relaxation in a fixed cell, 4 runs (cell with vacuum): from 8 s (12 atoms, 16 k-points, 5 steps) to 41 s (42 atoms, 6 k-points, 7 steps) on 16 vCPUs (AMD EPYC), summing to 93 s.", "r²SCAN+rVV10 single point with band energies, 2 runs (cell with vacuum): 21 s (18 atoms, 25 k-points, bands at 33 k-points) and 92 s (42 atoms, 20 k-points, bands at 20 k-points) on 16 vCPUs (AMD EPYC).", "r²SCAN+rVV10 single point with band energies, 2 runs (3 atoms, bands at 1 k-point): 5 s (90 k-points) and 7 s (180 k-points) on 4 vCPUs (AMD EPYC).", "HSE06 single point with band energies (3 atoms, 180 k-points, bands at 7 k-points): 19 s on 16 vCPUs (AMD EPYC).", "HSE06 single point, 2 runs (cell with vacuum): 14 s (12 atoms, 9 k-points) and 64 s (30 atoms, 6 k-points) on 16 vCPUs (AMD EPYC).", "Together these used 4.6 vCPU-hours.", "These runs were for 5 cuts of its faces together."]}}